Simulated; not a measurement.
{"formula": "Sr3ZnPtO6", "space_group": "R-3c", "property": "point defect", "of": {"defect": "Li on Zn's site"}, "method": {"name": "HSE06 supercell at one k-point, with the atoms held where r²SCAN left them after a search in PBEsol, and corrected for its size", "program": "VASP 6.6.1, with our DFT code for the band gap and the permittivities, and pydefect 0.10.1 for the correction", "known_error": "Only two deep acceptors' levels were checked, which were 0.06 and 0.13 eV deeper than measured; it binds localised holes less deeply than our study in r²SCAN, by up to 2 eV in the widest gaps."}, "notes": ["Charges from +1 to −1 were calculated, in a supercell of 66 atoms whose images lie 9.6 Å apart. There, at one mean-value k-point, away from Γ, VASP relaxed nine defect structures with PBEsol, and then, with r²SCAN, the best at each charge that the defect held. A relaxation stops, often at its first step in the second functional, once it is predicted to gain under 4 meV more in the first or 8 meV in the second, and that gain is counted. One that runs out of steps may have up to 50 meV left. The size correction (after Kumagai and Oba) uses a static permittivity of 12.9 to 13.5 by axis.", "Only the nearest neighbours are listed, so longer bonds may be left out.", "In such a compound of Pt, HSE06's gap may be too wide as well as too narrow, and the levels' depths err with it.", "The remaining notes are on the crystal's structure and ground state.", "In our tests on compounds of Rh, Ir, Pd, Pt or Au with oxygen or a halogen, the gap in r²SCAN was typically 30 to 50% narrower than HSE06's, which may itself be too wide."], "caution": "Some of these results are doubtful; see the notes after them.", "structure": {"cell": {"a": 9.602, "c": 11.245}, "sites": [["Sr", "18e", 0.3644, 0, 0.25], ["Zn", "6a", 0, 0, 0.25], ["Pt", "6b", 0, 0, 0], ["O", "36f", 0.0202, 0.1727, 0.3861]], "relaxed_in": "r²SCAN", "starting_structure": "a measured one from the Crystallography Open Database"}, "values": {"host_band_gap_eV": 4.39, "stable_charges": [0, -1], "further_charges_may_be_stable": true, "transition_levels": [{"charges": "0/-1", "above_valence_band_eV": null, "below_conduction_band_eV": null}]}, "ground_state": {"method": "r²SCAN", "program": "our DFT code", "energy_above_hull_meV_per_atom": 0, "magnetic_order": "none"}, "notes_on_the_results": {"notes": ["VASP then ran HSE06 on two of the defect's structures and on the perfect cell, with the atoms held. Those are the states that were stable in r²SCAN or might become so, and the hybrid hasn't tested any other charge. The valence-band top is the perfect cell's highest level, moved by r²SCAN's step from its k-point to the true top, and the gap of 4.4 eV is HSE06's by our DFT code. These values leave out spin–orbit coupling, which narrows the ground state's gap by 0.07 eV.", "As the Fermi level rises through the gap, the defect's charge goes from 0 to −1. (0/−1) isn't settled: at a charge of 0, the study in r²SCAN, with self-interaction taken out, traps its hole, and the hybrid binds it less than that study does, and by under 0.6 eV if at all, on a structure from that study. It isn't known whether the defect can turn positive.", "Counting from the valence-band top, the study from r²SCAN's energies, in the same gap, has (0/−1) at 0.86 eV. That study's energy at a charge of 0 isn't plain r²SCAN's, whose self-interaction tends to spread a carrier. The trapped hole's energy is taken from its orbital, as calculated in the same structure without that carrier.", "At a charge of −1, it has 6 O at 2.22 to 2.33 Å, where Zn had 6 O at 2.19 Å.", "With self-interaction taken out, the study in r²SCAN traps a hole 0.86 eV from the valence-band top, at a charge of 0. Methods can differ by half an eV or more on such a carrier, even on one structure.", "These further numbers aren't settled. A state at a charge of 0 isn't counted, since a carrier is bound less than in r²SCAN with its self-interaction taken out. If it is counted, then by HSE06's own states, at 0 and −1, (0/−1) lies 0.55 eV above the valence-band top.", "No starting structure put a second hole into the first one's distortion, so a state with two may lie lower than any here, which would deepen its level or add one."]}, "run_times": {"this_property": ["Our DFT code, r²SCAN single point (22 atoms, 32 k-points): 11 s on 4 vCPUs (Intel Xeon).", "Our DFT code, HSE06 single point with band energies (22 atoms, 3×3×3 k-mesh, bands at 2 k-points): 35 s on 16 vCPUs (AMD EPYC).", "Our DFT code, r²SCAN single point with band energies (22 atoms, 80 k-points, bands at 4 k-points): 19 s on 4 vCPUs (Intel Xeon).", "Our DFT code, r²SCAN DFPT Γ-point phonons, permittivity and Born charges with their ground state (22 atoms, 32 k-points, further k-points of its own for the field's response): 57 s on 16 vCPUs (Intel Xeon).", "pydefect, finite-size charge corrections, 13 runs: 2 to 3 s each on 4 vCPUs (AMD EPYC), summing to 28 s.", "Its runs, timed or not, include those on the perfect crystal, and the semilocal search for the defect's structures."]}}